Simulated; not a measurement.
{"formula": "Ca4GeS5", "space_group": "I4", "property": "spontaneous polarisation and its reversal", "method": {"name": "r²SCAN, by the Berry phase along a path from a relaxed non-polar structure, at 0 K", "program": "The DFT code, with our own scripts for that structure, the path, the branch and the barrier", "known_error": "In our tests on 22 ferroelectric phases, the polarisation at 0 K was typically 28% from the one measured at finite temperature and usually too high, by half or more in all five with barriers under 5 meV per atom. At worst it was 6.6 times the measured one in SrBi₂Ta₂O₉ and 3.5 times in Sn₂P₂S₆, or 1.9 and 2.3 times other published values, which we took up only after seeing those misses. No measurement tests the barrier or the field."}, "notes": ["The polarisation is the change from the reference, a non-polar structure halfway to the reversed crystal, on the one branch that the Berry phase follows over 5 points of a path from there to the crystal, which are interpolated and not relaxed. It is the charge that this route carries, and one that moves other atoms, or turns whole molecules, can give another size or the opposite sign.", "The reference was relaxed with its symmetry held, and is given with its own axes, origin and order of sites.", "The shifts of the crystal's sites run from the reference to the crystal, and are measured from the mean of the S atoms.", "The reference is the top of the path. Another route could be easier.", "The ideal field comes from the path's steepest slope of the energy against the polarisation, with the whole crystal turning over at once. Real crystals switch at far lower fields, by moving the walls between domains, if they don't break down first.", "References were sought only in the crystal's primitive cell. An antipolar order that needs a larger cell wasn't tried, and could lie far lower, even below the crystal.", "The remaining notes are on the crystal's structure and ground state.", "The gap in r²SCAN is typically 20 to 30% too narrow, by our tests."], "caution": "Some of these results are doubtful; see the notes after them.", "values": {"spontaneous_polarisation_μC_per_cm2": 13.2, "switching_barrier_upper_bound_meV_per_atom": 11.8, "polar_well_depth_upper_bound_meV_per_atom": 11.8, "ideal_switching_field_upper_bound_MV_per_cm": 10.3, "its_components_along_the_axes_μC_per_cm2": {"c": -13.2}, "quanta_between_branches_μC_per_cm2": {"c": 39.9}, "shifts_along_the_polarisation_Å": {"Ca": 0.05, "Ge": 0.21, "S1": -0.24, "S2": 0.06}, "reference_band_gap_eV": 2.01, "reference_energy_above_the_crystal_meV_per_atom": 11.8, "reference_structure": {"space_group": "I4/m", "cell": {"a": 8.945, "c": 5.643}, "sites": [["Ca", "8h", 0.2013, 0.3996, 0], ["Ge", "2a", 0, 0, 0], ["S", "2b", 0, 0, 0.5], ["S", "8h", 0.0979, 0.704, 0]]}}, "structure": {"cell": {"a": 8.962, "c": 5.683}, "sites": [["Ca", "8c", 0.1016, 0.3004, 0], ["Ge", "2a", 0, 0, 0.4717], ["S", "2a", 0, 0, 0.0505], ["S", "8c", 0.0996, 0.2984, 0.4984]], "relaxed_in": "r²SCAN", "starting_structure": "a calculated one from the Alexandria database"}, "ground_state": {"method": "r²SCAN", "program": "dft", "energy_above_hull_meV_per_atom": 54, "magnetic_order": "none"}, "notes_on_the_results": {"notes": ["The path has a gap at every point that was calculated.", "The search went on to far references, which take a large shear, or a shift of over 1.2 Å for some atom or 0.56 Å as a root mean square. Their paths' values are printed only for comparison, since a real crystal may well not switch by so long a route.", "A far one, in space group I4/mmm, lies 202 meV per atom above the crystal. Its unrelaxed path's barrier is 202 meV per atom, and it carries 13.2 μC/cm².", "A far one, in space group P-1, lies 418 meV per atom above the crystal. Its unrelaxed path's barrier is 418 meV per atom, and it carries 26.7 μC/cm²."]}, "run_times": {"this_property": ["r²SCAN relaxation, 3 runs (10 atoms): from 10 s (32 k-points, 5 steps) to 12 s (45 k-points, 6 steps) on 4 vCPUs (AMD EPYC), summing to 33 s.", "r²SCAN relaxation, 4 runs (10 atoms): from 8 s (180 k-points, 3 steps) to 17 s (48 k-points, 11 steps) on 16 vCPUs (AMD EPYC), summing to 41 s.", "r²SCAN single point with band energies, 5 runs (10 atoms): from 8 s (45 k-points, bands at 14 k-points) to 19 s (100 k-points, bands at 15 k-points) on 4 vCPUs (AMD EPYC), summing to 57 s.", "r²SCAN single point with band energies, 2 runs (10 atoms, 100 k-points): 10 s (bands at 38 k-points) and 16 s (bands at 259 k-points) on 16 vCPUs (AMD EPYC).", "r²SCAN single point with Berry-phase polarisation, 15 runs (10 atoms): from 12 s (6×6×6 k-mesh) to 23 s (7×7×7 k-mesh) on 4 vCPUs (AMD EPYC), summing to 4.3 min.", "r²SCAN single point with Berry-phase polarisation, 9 runs (10 atoms, 7×7×7 k-mesh): 18 to 27 s each on 16 vCPUs (AMD EPYC), summing to 3.5 min.", "The learned potential PET-OMat, screening of polarisation-switching paths (10 atoms, 2 paths): 11 s on 4 vCPUs (AMD EPYC).", "r²SCAN single point (10 atoms, 180 k-points): 15 s on 16 vCPUs (AMD EPYC).", "Together these used 1.7 vCPU-hours."]}}